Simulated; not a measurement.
{"fragment": "CH3C(O)NCH", "formula": "C3H4NO", "face": "Co(0001)", "about": "Part of a network of reactions for the thermal atomic layer deposition of Co on itself. The slab was cut from the crystal at rev-vdW-DF2's lattice (a = 2.478, c = 4.003 Å), and is 6.0 Å thick, with its lowest 50% of atoms held. It's a magnet in rev-vdW-DF2, with up to 1.7 μB on an atom, and the learned potentials that proposed its structures take no spin. In rev-vdW-DF2's tests of this slab with Cl, CO and an adatom, a finer k-mesh than the energies' moved an energy of adsorption by up to 0.02 eV (1.2%), a wider cell (where the site was the same) by 0.01 eV (0.7%), and more held layers by 0.02 eV (0.9%), where the percentages are of those energies' mean size. r²SCAN+rVV10 makes the clean slab a stronger magnet than rev-vdW-DF2 does (1.80 μB an atom against 1.67), and can stand apart on it: counted from CH₄ and H₂, it puts a C atom 0.67 eV higher, against at most 0.13 on the pure metals without spin.", "method": "Plane-wave PAW DFT. rev-vdW-DF2 made the structures and vibrations, from starts that learned potentials proposed, and r²SCAN+rVV10, optB88-vdW and RPBE are single points on those structures. optB88-vdW is close kin to rev-vdW-DF2, so their agreement shows little, and RPBE has no dispersion, so it binds large fragments too weakly. A star marks what is adsorbed. Each fragment is alone in its cell on a clean face, where a film that grows is crowded and rough. Energies are electronic, with no zero-point energy unless they say so. The slab is Co64, with its lowest 32 atoms held, in a cell of 0.85 nm² by 25 Å, with a dipole correction. Its k-mesh is 2×2 shifted for structures and 3×3 shifted for energies, which are extrapolated from a Gaussian smearing of 0.2 eV. Each energy had a search for lower electronic states. rev-vdW-DF2's also tested for a magnet, and the other methods have spin only where it found one. Free molecules and solids were relaxed in rev-vdW-DF2 too, in cells and meshes of their own, and each method has one cutoff for them and the slab. Atoms count as bonded within 1.22 times the sum of their covalent radii plus 0.1 Å, and hollows of different stacking aren't told apart. Wavenumbers are with the slab held still, so by the reduced mass the stretch of a bond to one of its atoms is too low, by up to about half where that atom is much the lighter.", "search": "The learned potential PET-MAD relaxed 112 starts, which were made by docking it at random sites. It then tried 96 changes to the lowest. Another learned potential relaxed 144 more starts. DFT relaxed 5 of the proposed structures.", "known_errors": ["Against 9 binding energies of H, O and small molecules on Ru, Rh and Ir, derived from measurements, the mean absolute error was 0.33 eV (29% of the mean size) in rev-vdW-DF2, 0.49 (43%) in r²SCAN+rVV10, 0.33 (29%) in optB88-vdW and 0.29 (25%) in RPBE. In rev-vdW-DF2, all of them were too strong. RPBE's error is mostly that of NH₃ and two alkanes, which it binds too weakly or not at all. In rev-vdW-DF2, 7 differences between them of over 0.2 eV (0.61 on average) were 25% off, and 100% had the right sign. So rev-vdW-DF2 missed our pass mark (0.2 eV and 25%, with differences under 50% off and 85% right in sign). Trends between faces are barely tested. No measured case had a halogen, a precursor or a large ligand, or was on Mo or a compound.", "A random 75 early fragments were searched again, about three times as hard and from another seed. In rev-vdW-DF2 that found a state over 0.1 eV lower (3% of a mean formation energy) in 6 of them, by at most 0.8 eV. The larger ones among them had had about 50 to 65 starts on PET-MAD, where later ones have 112."], "first_starts_that_became_something_else_on_PET-MAD": {"CH3C(O)NC* + H*": 2, "CH2C(O)NCH* + H*": 1}, "formation_energy_eV": {"reaction": "3 CH4(g) + NH3(g) + H2O(g) → CH3C(O)NCH* + 6.5 H2(g)", "rev-vdW-DF2": 3.22, "r²SCAN+rVV10": 3.77, "optB88-vdW": 3.16, "RPBE": 4.97, "range": "1.81 eV, 48% of their mean size (0.61 eV without RPBE)", "signs": "agree"}, "in_rev-vdW-DF2": {"bonded": "C to 2 Co; N to 2 Co; O to 1 Co", "bonds_to_the_slab_Å": {"C1–Co(s)": [1.88, 2.06], "N3–Co(s)": [1.99, 2.0], "O9–Co(s)": [2.08]}, "own_bonds_Å": {"C1–H2": 1.1, "C1–N3": 1.38, "N3–C4": 1.38, "C4–C5": 1.49, "C5–H6": 1.1, "C5–H7": 1.09, "C5–H8": 1.1, "C4–O9": 1.25}, "bader_charge_e": -0.77, "bader_charges_e": {"C1": 0.08, "H2": 0.05, "N3": -1.18, "C4": 1.25, "C5": 0.02, "H6": 0.04, "H7": 0.05, "H8": 0.04, "O9": -1.12}, "work_function_eV": {"clean": 5.21, "with_it": 4.07}, "d_band_centre_of_the_bonded_atoms_when_clean_eV": -1.39, "moment_of_the_cell_μB": {"clean": 106.89, "with_it": 105.28}, "largest_move_of_a_slab_atom_Å": 0.13, "wavenumbers_cm-1": "55 114 126 144 189 230 253 327 495 537 569 627 708 822 972 1004 1162 1167 1266 1345 1407 1422 1523 2943 2957 3003 3067", "poses_and_their_eV_above_it_on_the_structures_mesh": [["C to 2 Co; N to 2 Co; O to 1 Co", 0.0], ["C to 2 Co; N to 2 Co; O to 1 Co", 0.03], ["C to 2 Co; N to 2 Co; C to 1 Co; O to 2 Co", 0.31], ["C to 3 Co; N to 3 Co", 0.39]], "structure_Å": "C1 0.00 0.00 1.54; H2 0.56 0.33 2.42; N3 -1.38 0.07 1.59; C4 -2.19 0.65 2.55; C5 -1.74 0.69 3.97; H6 -1.37 -0.29 4.29; H7 -2.56 1.03 4.61; H8 -0.90 1.40 4.06; O9 -3.29 1.11 2.18; Co(s) 0.51 -1.02 0.04; Co(s) -0.78 1.19 0.05; Co(s) -2.06 -0.98 0.04; Co(s) -3.37 1.20 0.10"}, "run_times": ["a search for a fragment's poses with the learned potential PET-MAD (73 atoms): 682 s on 16 vCPUs (AMD EPYC).", "relaxations with a learned potential, and not DFT (73 atoms): 13 s on one shared H100.", "rev-vdW-DF2 relaxation of a slab, 6 runs (64 to 73 atoms): 82 to 748 s each on 16 vCPUs (AMD EPYC, Intel Xeon).", "rev-vdW-DF2 single point on a slab, with a search for lower electronic states, 3 runs (64 to 73 atoms): 125 to 431 s each on 16 vCPUs (AMD EPYC, Intel Xeon).", "r²SCAN+rVV10 single point on a slab, with a search for lower electronic states, 2 runs (64 to 73 atoms): 301 to 538 s each on 16 vCPUs (AMD EPYC, Intel Xeon).", "optB88-vdW single point on a slab, with a search for lower electronic states, 2 runs (64 to 73 atoms): 136 to 168 s each on 16 vCPUs (AMD EPYC).", "RPBE single point on a slab, with a search for lower electronic states, 2 runs (64 to 73 atoms): 103 to 110 s each on 16 vCPUs (AMD EPYC).", "rev-vdW-DF2 force constants of an adsorbate by finite differences in the DFT code, 2 runs (73 atoms): 511 to 2,631 s each on 16 vCPUs (AMD EPYC)."]}